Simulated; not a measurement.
{"formula": "Y2PtAu3", "space_group": "Pmm2", "property": "plasma frequency and Fermi velocity", "method": {"name": "r²SCAN", "program": "The DFT code and BoltzTraP2 26.3.1", "known_error": "In our tests on 28 metals, its plasma frequencies missed the measured ones by 13% in the median and were mostly too high, most of all in the magnets Fe and FeSn, at 1.7 and 2.6 times the measured."}, "notes": ["BoltzTraP2 interpolated the bands from 680 irreducible k-points. The sums over the Fermi surface are at 300 K, without spin–orbit coupling. The plasma frequency is Drude's, unscreened. All electrons are taken to have one mean free path λ, which isn't calculated. Correlations that make electrons heavier are left out."], "values": {"plasma_frequency_eV": 4.91, "rms_fermi_velocity_1e5_m_per_s": 5.7, "resistivity_times_mean_free_path_1e-16_ohm_m2": 12.7, "lowest_plasma_frequency_eV": 3.87, "highest_plasma_frequency_eV": 5.49, "resistivity_times_mean_free_path_along_best_axis_1e-16_ohm_m2": 10.4, "resistivity_times_mean_free_path_along_worst_axis_1e-16_ohm_m2": 19.3}, "structure": {"cell": {"a": 3.451, "b": 4.775, "c": 7.809}, "sites": [["Y", "1a", 0, 0, 0], ["Y", "1b", 0, 0.5, 0.4616], ["Pt", "1c", 0.5, 0, 0.3051], ["Au", "1c", 0.5, 0, 0.6489], ["Au", "1d", 0.5, 0.5, 0.1434], ["Au", "1d", 0.5, 0.5, 0.7997]], "relaxed_in": "r²SCAN", "starting_structure": "a calculated one from the Alexandria database"}, "ground_state": {"method": "r²SCAN", "program": "dft", "energy_above_hull_meV_per_atom": 120, "magnetic_order": "none"}, "notes_on_the_results": {"notes": ["The plasma frequency is 5.49 eV along b, 5.22 along c and 3.87 along a, with a root mean square of 4.91. On their own k-mesh, these sums have 0.61 states per eV and atom at the Fermi level.", "The resistivity times λ is 10.4 × 10⁻¹⁶ Ω m² along b, 11.4 along c and 19.3 along a, with a harmonic mean of 12.7."]}, "run_times": {"this_property": ["r²SCAN single point with band energies (6 atoms, 360 k-points, bands at 108 k-points): 25 s on 4 vCPUs (Intel Xeon).", "r²SCAN single point with band energies, 4 runs (6 atoms, 360 k-points): from 9 s (bands at 272 k-points) to 20 s (bands at 320 k-points) on 16 vCPUs (Intel Xeon), summing to 61 s.", "BoltzTraP2, band interpolation and Boltzmann transport, 3 runs (6 atoms, 6 bands): from 9 s (108 irreducible k-points) to 10 s (680 irreducible k-points) on 4 vCPUs (AMD EPYC), summing to 29 s.", "Together these used 20 vCPU-minutes."]}}